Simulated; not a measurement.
{"formula": "SbO(AsO4)", "space_group": "P2_12_12_1", "property": "point defect", "of": {"defect": "As on Sb's site"}, "method": {"name": "HSE06 supercell at one k-point, with the atoms held where r²SCAN left them after a search in PBEsol, and corrected for its size", "program": "VASP 6.6.1, with our DFT code for the band gap and the permittivities, and pydefect 0.10.1 for the correction", "known_error": "This sort of defect wasn't checked systematically, but donors' levels deeper than 0.1 eV were 0.3 eV from measured ones on average, and anion vacancies' 0.5 eV; it binds localised holes less deeply than our study in r²SCAN, by up to 2 eV in the widest gaps."}, "notes": ["Charges from +2 to −2 were calculated, in a supercell of 56 atoms whose images lie 9.8 Å apart. There, at one mean-value k-point, away from Γ, VASP relaxed 17 defect structures with PBEsol, and then, with r²SCAN, the best at each charge that the defect held. A relaxation stops, often at its first step in the second functional, once it is predicted to gain under 4 meV more in the first or 8 meV in the second, and that gain is counted. One that runs out of steps may have up to 50 meV left. The size correction (after Kumagai and Oba) uses a static permittivity of 6.5 to 8.4 by axis.", "VASP then ran HSE06 on four of the defect's structures and on the perfect cell, with the atoms held. Those are the states that were stable in r²SCAN or might become so, and the hybrid hasn't tested any other charge. The valence-band top is the perfect cell's highest level, moved by r²SCAN's step from its k-point to the true top, and the gap of 4.0 eV is HSE06's by our DFT code. These values leave out spin–orbit coupling, which hardly changes the ground state's gap.", "An electron that might trap itself beside it wasn't sought. This As has no valence electron left to give once the defect's charge is 0, so at +2 the further holes are on the host's atoms. Only the nearest neighbours are listed, so longer bonds may be left out.", "The remaining notes are on the crystal's structure and ground state.", "The gap in r²SCAN is typically 20 to 30% too narrow, by our tests."], "caution": "Some of these results are doubtful; see the notes after them.", "values": {"host_band_gap_eV": 3.97, "stable_charges": [2, 1, 0], "transition_levels": [{"charges": "+2/+1", "above_valence_band_eV": 0.19, "below_conduction_band_eV": 3.78}, {"charges": "+1/0", "above_valence_band_eV": 0.62, "below_conduction_band_eV": 3.35}]}, "structure": {"cell": {"a": 4.923, "b": 8.789, "c": 9.215}, "sites": [["Sb", "4a", 0.1171, 0.152, 0.3972], ["As", "4a", 0.1069, 0.5291, 0.7879], ["O", "4a", 0.0503, 0.5011, 0.9675], ["O", "4a", 0.0797, 0.8243, 0.0283], ["O", "4a", 0.1778, 0.6123, 0.2454], ["O", "4a", 0.1869, 0.0201, 0.8061], ["O", "4a", 0.2226, 0.706, 0.7494]], "relaxed_in": "r²SCAN", "starting_structure": "a calculated one from the Materials Project"}, "ground_state": {"method": "r²SCAN", "program": "our DFT code", "energy_above_hull_meV_per_atom": 0, "magnetic_order": "none"}, "notes_on_the_results": {"notes": ["As the Fermi level rises through the gap, the defect's charge goes from +2 to +1, then 0. (+2/+1) lies 0.19 eV above the valence-band top and 3.78 eV below the conduction-band bottom. (+1/0) lies 0.62 eV above the valence-band top and 3.35 eV below the conduction-band bottom. No negative state was found to be stable in the gap.", "Counting from the valence-band top, the study from r²SCAN's energies, in the same gap, has (+1/0) at 1.09 eV. That study's energy at a charge of +1 isn't plain r²SCAN's, whose self-interaction tends to spread a carrier. The trapped hole's energy is taken from its orbital, as calculated in the same structure without that carrier.", "At a charge of 0, it has 6 O at 1.78 to 1.89 Å, where Sb had 6 O at 1.92 to 2.01 Å. At a charge of +1, with one unpaired electron and 88% of the atoms' spin on two O, it has 6 O at 1.81 to 1.86 Å, where Sb had 6 O at 1.92 to 2.01 Å. At a charge of +2, it has 6 O at 1.76 to 1.92 Å, where Sb had 6 O at 1.92 to 2.01 Å, and lies 0.3 Å off the site, and one O atom has moved 1.0 Å off its site, and two O have formed a bond of 1.55 Å.", "At a charge of +2, HSE06 leaves a force of 0.8 eV/Å, net of any in the perfect cell, on an atom, so that state might gain up to some tenths of an eV by relaxing. With self-interaction taken out, the study in r²SCAN traps a hole 1.09 eV from the valence-band top, at a charge of +1. Methods can differ by half an eV or more on such a carrier, even on one structure.", "That near the valence-band top, and at so high a charge, (+2/+1) may not lie in the gap at all, given the error of the correction for the cell's size.", "In the study in r²SCAN, the last hole at a charge of +2 is bound hardly more deeply, if at all, than one that traps itself in the perfect crystal, which gains 0.86 eV with its self-interaction avoided. So it may belong or pass to the host, and that charge may not be stable. HSE06 often makes so wide a gap too narrow, by a few tenths of an eV or, in the widest, by over 2 eV, so levels may lie further from one edge or both than is given, and one just inside the true gap may be missed.", "The remaining notes are on the crystal's structure and ground state.", "Only estimates put some other structures of this formula higher, so one may still be lower. They rest partly on a stored DFT result in our DFT code's r²SCAN+rVV10, shifted by a fit to the scale of our DFT code's r²SCAN, and partly on a structure that a learned potential relaxed, and DFT didn't."]}, "run_times": {"this_property": ["Our DFT code, r²SCAN single point (28 atoms, 24 k-points): 16 s on 4 vCPUs (AMD EPYC).", "Our DFT code, HSE06 single point with band energies (28 atoms, 45 k-points, bands at 1 k-point): 3.5 min on 16 vCPUs (AMD EPYC).", "Our DFT code, r²SCAN single point with band energies (28 atoms, 54 k-points, bands at 4 k-points): 37 s on 4 vCPUs (AMD EPYC).", "Our DFT code, r²SCAN DFPT Γ-point phonons, permittivity and Born charges with their ground state (28 atoms, 54 k-points, further k-points of its own for the field's response): 2.5 min on 16 vCPUs (AMD EPYC).", "pydefect, finite-size charge corrections, 25 runs: 2 to 4 s each on 4 vCPUs (AMD EPYC), summing to 74 s.", "Its runs, timed or not, include those on the perfect crystal, and the semilocal search for the defect's structures."]}}